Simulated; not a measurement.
{"formula": "TlAgTe3", "space_group": "C2/c", "property": "effective masses", "method": {"name": "r²SCAN+rVV10 without spin–orbit coupling or phonons, as the bare bands' conductivity masses, averaged over each edge's carriers at 300 K", "program": "The DFT code and BoltzTraP2 26.3.1", "known_error": "Without spin–orbit coupling, masses in compounds of Tl, Pb, Bi, Po or At can be far off, and in our tests on two lead chalcogenides were about four times the measured ones or more."}, "notes": ["A carrier's mass is the harmonic mean over directions.", "The distance to the next band is the least at one k-point, among the states within 0.1 eV of the edge.", "Spin–orbit coupling on its heavy atoms can change the masses markedly.", "Coordinates of k are in the reciprocal axes of the conventional cell.", "The remaining notes are on the crystal's structure and ground state.", "r²SCAN+rVV10 puts Cu's and Ag's filled d levels too high, so such a compound's gap is typically 0.6 to 1.1 eV too narrow, and can close.", "With spin–orbit coupling a gap in r²SCAN+rVV10 is usually too narrow, so it needn't be nearer the real one than the gap without."], "values": {"electron_mass_mₑ": 0.41, "electron_masses_by_direction_mₑ": {"along [101]": 0.27, "along b": 0.54, "at 7° from [10−1]": 0.6}, "electron_density_of_states_mass_mₑ": 1.4, "effective_density_of_conduction_states_at_300_K_per_cm3": 4.3e+19, "conduction_bottom_at": "near k = (0.14, 0.8, −0.23)", "distance_to_the_next_conduction_band_eV": 0.0, "hole_mass_mₑ": 0.37, "hole_masses_by_direction_mₑ": {"at 8° from [101]": 0.19, "along b": 0.6, "at 15° from [10−1]": 0.82}, "hole_density_of_states_mass_mₑ": 0.75, "effective_density_of_valence_states_at_300_K_per_cm3": 1.6e+19, "valence_top_at": "near k = (0.17, 1, 0.19)", "distance_to_the_next_valence_band_eV": 0.28}, "structure": {"cell": {"a": 7.169, "b": 11.3, "c": 8.055, "beta": 101.99}, "sites": [["Tl", "4e", 0, 0.1662, 0.25], ["Ag", "4e", 0, 0.4355, 0.25], ["Te", "4e", 0, 0.7703, 0.25], ["Te", "8f", 0.251, 0.434, 0.0449]], "relaxed_in": "r²SCAN+rVV10", "starting_structure": "a calculated one from the Alexandria database"}, "ground_state": {"method": "r²SCAN+rVV10", "program": "dft", "energy_above_hull_meV_per_atom": 52, "magnetic_order": "none"}, "run_times": {"this_property": ["r²SCAN+rVV10 single point with band energies, 6 runs (10 atoms, 84 k-points): from 5 s (bands at 55 k-points) to 59 s (bands at 320 k-points) on 16 vCPUs, summing to 2.6 min.", "r²SCAN+rVV10 single point with band energies (10 atoms, 84 k-points, bands at 2 k-points): 7 s on 4 vCPUs (AMD EPYC).", "BoltzTraP2, band interpolation and Boltzmann transport (10 atoms, 5 bands, 610 irreducible k-points): 37 s on 4 vCPUs (Intel Xeon).", "Together these used 45 vCPU-minutes."]}}